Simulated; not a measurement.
{"material": "amorphous Si₂Tb₂O₇ on monolayer WSe₂", "family": "amorphous insulators on monolayer channels", "design": {"channel": "WSe2", "host": "Si", "guest": "Tb", "share": 0.5, "nitrogen": 0}, "what": "one periodic stack of amorphous Si₂Tb₂O₇ and monolayer WSe₂, with two interfaces", "formula": "Tb22W12H8O81Se24Si22", "method": "A stack is periodic, with one perfect trigonal prismatic sheet of 12 formula units between the two faces of a film of the insulator. The film was melted and quenched alone by the learned potential PET-MAD, with every mass set to 25 u, and four hydrogens on each face, which extra anions balance (two H₂O in an oxide). Restraints kept it within 21 Å, the anions apart, and each hydrogen on an anion near its face. That potential, with D3's dispersion, laid the sheet on the film and set the stack's height. Then r²SCAN+rVV10 relaxed its atoms for up to about eight steps at Γ, and r²SCAN at one other k-point lined up the sheet and the film's middle by the potentials at their atoms. The insulator's edges are medians over 6 cells of the glass alone, which PET-MAD quenched and r²SCAN relaxed. They are from PBE0 with 1/ε∞ of exact exchange, in one snapshot of PET-MAD's zero-point and 300 K vibrations. The sheet is cut from the 2H crystal, as r²SCAN+rVV10 relaxes that. Its edges are the free sheet's in HSE06, each moved as spin–orbit coupling moves r²SCAN's. The code is our DFT code, but for the crystal, the spin–orbit shifts and the glass's ε∞, which are VASP's.", "check_against_measurements": {"summary": "This method failed its check, against 20 barriers for holes by photoemission on MoS₂ and WS₂ of one or more layers. A change of insulator was 1.31 eV off (root mean square), where 0.5 was allowed and predicting no change gives 1.28. The values were 1.0 eV off, and the worst, one each of TiO₂ and ZnO, 2.5 eV. Three changes of channel on silica were 0.95 eV off, against 0.57. Six conduction edges by internal photoemission were from 0.4 eV too low to 1.4 eV too high. These figures are from before hydrogen was tethered to the anions in the melt. The channel's gap, which the barrier for electrons subtracts, is unchecked, as are the density, the permittivity and the bonds.", "properties": {}}, "known_limit": "Where our DFT code holds a lanthanide's 4f shell in the core, it uses pslibrary's PAW files with an added f projector. That projector was set by agreement with VASP, so a repeat in VASP isn't wholly independent.", "caveats": ["The barriers rest on the dipoles of the film's faces, which the potential and the assumed amount of hydrogen set, and the standard errors leave that out. The potential feels no long-range field, and nothing keeps a film unpolarised. So a stack's barriers are for the film's middle, between faces whose own can differ by 2 eV. An insulator that is grown on a sheet may meet it quite differently, and its screening of the sheet's gap isn't included.", "A stack has a gap if r²SCAN gives it over 0.3 eV at its one k-point. The others are averaged in, and the mean is unsound if they are the majority.", "The learned potential treated Tb as Y. DFT has Tb with its 4f shell in the core, so the edges leave out any 4f levels.", "By our own rule, a cell is partly crystallised if its cations' strongest Bragg peak is over half a perfect crystal's. Glassy ones have 0.15 to 0.4 of it, and some lie between.", "The hybrid's gaps of these glasses can miss those of real films by about 2 eV either way. Silica's is 9.9 eV against a measured 8.9 (Afanas'ev and Stesmans, 2000).", "The quick quench leaves defects in some films, such as molecules of water, or silicon with under four anions."], "against_photoemission": "This very pair wasn't compared. In the check's SiO₂ on multilayer WSe₂, the insulator's conduction edge over the channel's valence edge is 0.41 eV below one group's measured value. This design may miss by another amount.", "this_stack": {"electron_barrier_ev": 1.219, "hole_barrier_ev": 4.258, "r2scan_gap_at_one_k_point_ev": 2.242}, "mean_of_all_stacks": {"electron_barrier_ev": 2.011, "hole_barrier_ev": 3.469, "percent_with_a_gap": 100.0}, "partly_crystallised": false, "strongest_bragg_peak_of_the_cations": 0.242, "closest_pair_across_without_hydrogen": {"atoms": "Se–O", "angstrom": 3.02}, "hydrogens_on_no_anion": 0, "quench_ps": 14.7, "structure_from_learned_potential": {"lattice_angstrom": [[11.424, 0.0, 0.0], [-5.712, 9.894, 0.0], [0.0, 0.0, 25.024]], "sites_fractional": [["W", 0.1625, 0.6659, 0.0563], ["Se", 0.8306, 0.3331, 0.9903], ["Se", 0.8305, 0.3337, 0.1233], ["W", 0.3284, 0.9983, 0.0567], ["Se", 0.9963, 0.6652, 0.9895], ["Se", 0.9967, 0.6664, 0.123], ["W", 0.1617, 0.1655, 0.056], ["Se", 0.8297, 0.8335, 0.9897], ["Se", 0.8296, 0.8329, 0.1227], ["W", 0.3298, 0.5017, 0.0556], ["Se", 0.9962, 0.1668, 0.9898], ["Se", 0.9971, 0.167, 0.1232], ["W", 0.4971, 0.8335, 0.0567], ["Se", 0.1622, 0.4995, 0.9893], ["Se", 0.1639, 0.5006, 0.1228], ["W", 0.4974, 0.3339, 0.0562], ["Se", 0.163, 0.9992, 0.9897], ["Se", 0.161, 0.998, 0.1221], ["W", 0.6634, 0.6664, 0.0562], ["Se", 0.3297, 0.3332, 0.9899], ["Se", 0.3296, 0.335, 0.1206], ["W", 0.8302, 0.0004, 0.0566], ["Se", 0.4974, 0.6679, 0.9897], ["Se", 0.4965, 0.6666, 0.1228], ["W", 0.6641, 0.1671, 0.0569], ["Se", 0.3301, 0.8328, 0.9902], ["Se", 0.3296, 0.8324, 0.123], ["W", 0.8304, 0.4999, 0.0564], ["Se", 0.4955, 0.1651, 0.991], ["Se", 0.4957, 0.1664, 0.1229], ["W", 0.9956, 0.8317, 0.0559], ["Se", 0.6636, 0.4993, 0.9894], ["Se", 0.6634, 0.4999, 0.1228], ["W", 0.9968, 0.3336, 0.0566], ["Se", 0.6637, 0.0007, 0.9902], ["Se", 0.6635, 0.0002, 0.1231], ["O", 0.8755, 0.6967, 0.6202], ["O", 0.2531, 0.4597, 0.5912], ["O", 0.37, 0.0279, 0.7459], ["O", 0.4774, 0.1321, 0.3867], ["O", 0.9314, 0.5432, 0.5166], ["Tb", 0.434, 0.2584, 0.5734], ["Tb", 0.9543, 0.8256, 0.3213], ["Tb", 0.2291, 0.6905, 0.3387], ["Si", 0.277, 0.1062, 0.2754], ["Tb", 0.5315, 0.4955, 0.7123], ["Tb", 0.7163, 0.3699, 0.5077], ["O", 0.6124, 0.6293, 0.6336], ["O", 0.2667, 0.7565, 0.5353], ["Si", 0.992, 0.2167, 0.6973], ["O", 0.8256, 0.96, 0.3223], ["O", 0.3738, 0.5568, 0.6884], ["Tb", 0.2049, 0.6035, 0.7087], ["O", 0.1387, 0.9062, 0.5741], ["O", 0.6351, 0.2633, 0.5811], ["O", 0.0321, 0.5749, 0.6629], ["O", 0.5488, 0.9893, 0.6825], ["Tb", 0.6441, 0.536, 0.2883], ["O", 0.401, 0.8955, 0.3357], ["Si", 0.0531, 0.3662, 0.802], ["Tb", 0.5569, 0.3374, 0.8306], ["Tb", 0.6834, 0.129, 0.6215], ["Tb", 0.5298, 0.6158, 0.5498], ["Tb", 0.832, 0.2872, 0.3212], ["Si", 0.4663, 0.9617, 0.7404], ["O", 0.9588, 0.3196, 0.8528], ["O", 0.7726, 0.4318, 0.2931], ["O", 0.1206, 0.9135, 0.678], ["O", 0.5284, 0.87, 0.2356], ["Tb", 0.7562, 0.1938, 0.8141], ["O", 0.4172, 0.4099, 0.5285], ["Si", 0.861, 0.0162, 0.3821], ["Si", 0.3851, 0.8287, 0.5835], ["O", 0.4645, 0.1904, 0.4891], ["O", 0.6379, 0.0991, 0.32], ["Si", 0.1409, 0.4433, 0.2715], ["O", 0.2358, 0.0148, 0.4298], ["O", 0.1963, 0.1612, 0.5568], ["Tb", 0.5498, 0.7891, 0.6815], ["O", 0.1822, 0.5979, 0.2608], ["O", 0.6672, 0.5094, 0.5618], ["O", 0.6972, 0.4764, 0.6713], ["O", 0.4472, 0.7511, 0.4759], ["O", 0.4404, 0.7325, 0.6032], ["O", 0.1474, 0.9717, 0.2911], ["Si", 0.762, 0.7022, 0.7791], ["O", 0.6536, 0.5457, 0.7915], ["O", 0.7307, 0.9423, 0.4199], ["O", 0.508, 0.9687, 0.5636], ["O", 0.3213, 0.5012, 0.4452], ["O", 0.5975, 0.6966, 0.2731], ["O", 0.7281, 0.5094, 0.442], ["O", 0.2244, 0.3863, 0.2355], ["Si", 0.3221, 0.324, 0.2416], ["O", 0.0247, 0.0933, 0.6936], ["O", 0.3466, 0.0924, 0.6347], ["Si", 0.1176, 0.0528, 0.4377], ["O", 0.1973, 0.692, 0.4341], ["O", 0.2922, 0.2481, 0.3048], ["O", 0.9823, 0.336, 0.265], ["O", 0.5805, 0.0118, 0.7862], ["O", 0.4777, 0.4259, 0.2354], ["O", 0.39, 0.1026, 0.8495], ["Si", 0.6515, 0.5703, 0.4074], ["O", 0.0585, 0.4971, 0.7705], ["O", 0.043, 0.7084, 0.3547], ["Tb", 0.6446, 0.9836, 0.49], ["O", 0.9606, 0.2355, 0.7605], ["O", 0.891, 0.7135, 0.7461], ["Tb", 0.8711, 0.5082, 0.7272], ["O", 0.1878, 0.214, 0.4378], ["Tb", 0.2538, 0.1259, 0.7188], ["O", 0.035, 0.9694, 0.4908], ["Si", 0.794, 0.946, 0.5787], ["O", 0.3596, 0.3357, 0.6537], ["O", 0.9113, 0.3989, 0.4013], ["O", 0.2075, 0.3908, 0.8052], ["O", 0.9939, 0.9916, 0.3936], ["O", 0.8494, 0.6913, 0.2532], ["O", 0.7525, 0.2045, 0.4659], ["O", 0.8742, 0.217, 0.6638], ["O", 0.4103, 0.9443, 0.4593], ["O", 0.4192, 0.1092, 0.2843], ["O", 0.4412, 0.6938, 0.3712], ["O", 0.7244, 0.3407, 0.7745], ["Si", 0.7192, 0.5748, 0.6199], ["O", 0.3968, 0.3281, 0.7631], ["Si", 0.2793, 0.2965, 0.8126], ["Si", 0.3181, 0.7825, 0.4728], ["O", 0.0198, 0.3194, 0.481], ["O", 0.762, 0.6734, 0.3647], ["Tb", 0.2969, 0.3705, 0.3755], ["O", 0.3809, 0.7924, 0.7352], ["O", 0.1393, 0.3583, 0.6845], ["O", 0.9111, 0.1802, 0.3885], ["O", 0.6575, 0.2491, 0.878], ["O", 0.2751, 0.8266, 0.6286], ["O", 0.6982, 0.8322, 0.5365], ["O", 0.5239, 0.4646, 0.3701], ["Tb", 0.9064, 0.8695, 0.6786], ["O", 0.7929, 0.0789, 0.5577], ["Tb", 0.5943, 0.8662, 0.3137], ["Si", 0.0824, 0.0068, 0.5521], ["Si", 0.228, 0.9414, 0.6315], ["O", 0.2755, 0.1721, 0.2168], ["O", 0.5866, 0.6409, 0.4475], ["Tb", 0.207, 0.345, 0.5133], ["Tb", 0.0353, 0.658, 0.5847], ["O", 0.6865, 0.7447, 0.733], ["O", 0.1764, 0.1409, 0.7977], ["Si", 0.2801, 0.4209, 0.6491], ["Si", 0.9037, 0.2762, 0.4388], ["Si", 0.3981, 0.0799, 0.4429], ["O", 0.9461, 0.9634, 0.5866], ["Tb", 0.9608, 0.5998, 0.4276], ["O", 0.746, 0.9164, 0.6408], ["O", 0.3767, 0.3357, 0.8633], ["Si", 0.482, 0.0576, 0.3311], ["O", 0.1874, 0.4506, 0.3349], ["Si", 0.4494, 0.6456, 0.4298], ["O", 0.8065, 0.799, 0.8314], ["H", 0.8492, 0.7274, 0.2184], ["H", 0.546, 0.6888, 0.2414], ["H", 0.4737, 0.9076, 0.2249], ["H", 0.8485, 0.4992, 0.2726], ["H", 0.3682, 0.0521, 0.8155], ["H", 0.3101, 0.1078, 0.8583], ["H", 0.9009, 0.8645, 0.8348], ["H", 0.5959, 0.1821, 0.9029]]}, "structure_after_r2scan": {"lattice_angstrom": [[11.424, 0.0, 0.0], [-5.712, 9.894, 0.0], [0.0, 0.0, 25.024]], "sites_fractional": [["W", 0.1441, 0.6741, 0.0524], ["Se", 0.8134, 0.3417, 0.9861], ["Se", 0.8112, 0.3418, 0.1193], ["W", 0.3095, 0.0071, 0.0526], ["Se", 0.9781, 0.6742, 0.9851], ["Se", 0.9771, 0.6747, 0.1186], ["W", 0.1429, 0.1734, 0.0524], ["Se", 0.8106, 0.8419, 0.9851], ["Se", 0.81, 0.8407, 0.1183], ["W", 0.3106, 0.5097, 0.0522], ["Se", 0.978, 0.1755, 0.9854], ["Se", 0.9774, 0.1742, 0.1196], ["W", 0.4784, 0.8417, 0.0523], ["Se", 0.1436, 0.5078, 0.9853], ["Se", 0.1445, 0.5086, 0.1196], ["W", 0.4777, 0.3419, 0.0521], ["Se", 0.1442, 0.0081, 0.9851], ["Se", 0.1415, 0.0054, 0.1188], ["W", 0.6433, 0.6741, 0.0514], ["Se", 0.3092, 0.3415, 0.9861], ["Se", 0.3109, 0.3426, 0.1175], ["W", 0.8112, 0.009, 0.0521], ["Se", 0.4767, 0.675, 0.985], ["Se", 0.4783, 0.675, 0.1191], ["W", 0.6447, 0.1752, 0.0523], ["Se", 0.3109, 0.8412, 0.9859], ["Se", 0.3113, 0.8411, 0.1193], ["W", 0.8112, 0.508, 0.0518], ["Se", 0.4753, 0.1736, 0.9864], ["Se", 0.4776, 0.175, 0.1191], ["W", 0.977, 0.8407, 0.0515], ["Se", 0.6439, 0.5067, 0.9845], ["Se", 0.6449, 0.5087, 0.1183], ["W", 0.9787, 0.3417, 0.0528], ["Se", 0.6445, 0.0087, 0.9853], ["Se", 0.6448, 0.0087, 0.1192], ["O", 0.8789, 0.6958, 0.6209], ["O", 0.2747, 0.4615, 0.5927], ["O", 0.376, 0.0242, 0.7438], ["O", 0.4851, 0.1337, 0.3878], ["O", 0.9349, 0.5449, 0.5161], ["Tb", 0.4448, 0.2591, 0.5742], ["Tb", 0.9567, 0.8256, 0.319], ["Tb", 0.2309, 0.6906, 0.338], ["Si", 0.2831, 0.1092, 0.2747], ["Tb", 0.5425, 0.4959, 0.7165], ["Tb", 0.7244, 0.3673, 0.5082], ["O", 0.616, 0.6265, 0.6358], ["O", 0.2701, 0.7549, 0.5366], ["Si", 0.0009, 0.2166, 0.6987], ["O", 0.8325, 0.9622, 0.3227], ["O", 0.3821, 0.5541, 0.6914], ["Tb", 0.2098, 0.6011, 0.7092], ["O", 0.1455, 0.9048, 0.5756], ["O", 0.6446, 0.2626, 0.5826], ["O", 0.0336, 0.5711, 0.6639], ["O", 0.5536, 0.9838, 0.6823], ["Tb", 0.6488, 0.5279, 0.2885], ["O", 0.4052, 0.8966, 0.3391], ["Si", 0.0598, 0.3665, 0.8034], ["Tb", 0.5651, 0.342, 0.8379], ["Tb", 0.6903, 0.1263, 0.6227], ["Tb", 0.5287, 0.61, 0.5518], ["Tb", 0.8409, 0.2804, 0.3214], ["Si", 0.4718, 0.9575, 0.74], ["O", 0.9656, 0.3201, 0.8541], ["O", 0.7854, 0.4324, 0.3007], ["O", 0.1273, 0.9132, 0.6793], ["O", 0.5104, 0.8428, 0.2407], ["Tb", 0.7599, 0.1892, 0.8172], ["O", 0.424, 0.4057, 0.5261], ["Si", 0.866, 0.0137, 0.383], ["Si", 0.3888, 0.8263, 0.5848], ["O", 0.4679, 0.1859, 0.4905], ["O", 0.6416, 0.0963, 0.3196], ["Si", 0.1423, 0.4421, 0.2699], ["O", 0.2414, 0.014, 0.4293], ["O", 0.2018, 0.1598, 0.5593], ["Tb", 0.5558, 0.785, 0.6831], ["O", 0.1782, 0.5953, 0.2602], ["O", 0.6667, 0.5018, 0.5648], ["O", 0.7053, 0.4769, 0.6737], ["O", 0.4478, 0.7483, 0.4765], ["O", 0.4426, 0.7292, 0.605], ["O", 0.1527, 0.9759, 0.2913], ["Si", 0.772, 0.7061, 0.7822], ["O", 0.6686, 0.5482, 0.7952], ["O", 0.7333, 0.9378, 0.4195], ["O", 0.5117, 0.9659, 0.5648], ["O", 0.3225, 0.4986, 0.4466], ["O", 0.6152, 0.6986, 0.2774], ["O", 0.722, 0.501, 0.4442], ["O", 0.2338, 0.3923, 0.2354], ["Si", 0.3285, 0.3264, 0.24], ["O", 0.0351, 0.0943, 0.6952], ["O", 0.3546, 0.0911, 0.6352], ["Si", 0.1231, 0.0512, 0.438], ["O", 0.1967, 0.691, 0.4349], ["O", 0.2996, 0.2519, 0.3037], ["O", 0.9859, 0.3293, 0.2622], ["O", 0.5858, 0.0079, 0.7857], ["O", 0.4848, 0.4266, 0.2339], ["O", 0.3975, 0.1081, 0.8423], ["Si", 0.6531, 0.568, 0.4087], ["O", 0.0641, 0.4968, 0.7716], ["O", 0.0487, 0.711, 0.3534], ["Tb", 0.6469, 0.9795, 0.4906], ["O", 0.9694, 0.2367, 0.7614], ["O", 0.9015, 0.7172, 0.7498], ["Tb", 0.8768, 0.5092, 0.7312], ["O", 0.1916, 0.2124, 0.4383], ["Tb", 0.2618, 0.129, 0.7201], ["O", 0.0433, 0.9691, 0.4919], ["Si", 0.7991, 0.9416, 0.5795], ["O", 0.3679, 0.3321, 0.6576], ["O", 0.9149, 0.3966, 0.4027], ["O", 0.2147, 0.3921, 0.8057], ["O", 0.9977, 0.9881, 0.395], ["O", 0.8565, 0.6802, 0.2542], ["O", 0.7571, 0.2002, 0.4666], ["O", 0.8826, 0.2143, 0.6647], ["O", 0.4127, 0.9416, 0.4604], ["O", 0.4239, 0.1102, 0.2854], ["O", 0.4406, 0.6882, 0.3719], ["O", 0.7289, 0.3381, 0.7776], ["Si", 0.723, 0.5725, 0.6217], ["O", 0.4062, 0.3298, 0.7672], ["Si", 0.2872, 0.2991, 0.8155], ["Si", 0.3182, 0.7797, 0.4735], ["O", 0.0234, 0.3184, 0.4832], ["O", 0.774, 0.6701, 0.369], ["Tb", 0.2971, 0.3705, 0.3748], ["O", 0.3867, 0.7887, 0.7359], ["O", 0.147, 0.3584, 0.6845], ["O", 0.9184, 0.178, 0.3907], ["O", 0.6568, 0.2376, 0.8804], ["O", 0.2798, 0.8238, 0.6304], ["O", 0.7017, 0.8272, 0.5377], ["O", 0.5274, 0.4666, 0.3699], ["Tb", 0.9128, 0.8683, 0.6807], ["O", 0.7979, 0.0745, 0.5582], ["Tb", 0.5965, 0.8629, 0.3164], ["Si", 0.0893, 0.0052, 0.5535], ["Si", 0.2351, 0.9407, 0.6332], ["O", 0.282, 0.1741, 0.2158], ["O", 0.5888, 0.6403, 0.4481], ["Tb", 0.2118, 0.3412, 0.5147], ["Tb", 0.0394, 0.6575, 0.5852], ["O", 0.6933, 0.7417, 0.7352], ["O", 0.1858, 0.1432, 0.8003], ["Si", 0.2916, 0.4198, 0.6518], ["Si", 0.9089, 0.2748, 0.4401], ["Si", 0.4033, 0.0781, 0.4434], ["O", 0.9518, 0.9603, 0.5874], ["Tb", 0.9536, 0.5982, 0.4247], ["O", 0.7526, 0.9134, 0.6417], ["O", 0.3826, 0.3403, 0.8668], ["Si", 0.4869, 0.0579, 0.3318], ["O", 0.1837, 0.4478, 0.3343], ["Si", 0.4505, 0.6426, 0.4308], ["O", 0.8104, 0.8148, 0.8299], ["H", 0.8739, 0.6953, 0.2164], ["H", 0.5659, 0.6942, 0.2452], ["H", 0.4482, 0.8637, 0.2234], ["H", 0.8627, 0.5043, 0.282], ["H", 0.3902, 0.06, 0.8081], ["H", 0.3083, 0.0989, 0.8458], ["H", 0.8824, 0.835, 0.8546], ["H", 0.5943, 0.1695, 0.9048]]}, "definitions": "The barrier for holes is the channel's valence edge less the insulator's, and that for electrons is the insulator's conduction edge less the channel's. By our own rule, the glass's valence edge passes over one filled level for every 20 anions, which in oxides usually puts it 0.2 to 0.7 eV under the highest, and with nitrogen can put it further. Its conduction edge passes over up to as many empty levels that are spread over fewer than ten atoms.", "run_times": ["r²SCAN and HSE06 on the channel in our DFT code, 2 runs (3 to 12 atoms): 24 to 45 s each on 16 vCPUs (AMD EPYC, Intel Xeon).", "melt, quench and vibrations of the glass with PET-MAD, 6 runs (110 atoms): 1,655 to 3,302 s each on 4 vCPUs (AMD EPYC).", "r²SCAN relaxation of the glass in our DFT code, 6 runs (110 atoms): 213 to 869 s each on 16 vCPUs (AMD EPYC, Intel Xeon).", "levels of the glass in our DFT code, once with HSE06 and twice with dielectric-dependent PBE0, 6 runs (110 atoms): 219 to 631 s each on 16 vCPUs (AMD EPYC, Intel Xeon).", "melt and quench of the film with PET-MAD, 16 runs (133 atoms): 853 to 1,870 s each on 4 vCPUs (AMD EPYC, Intel Xeon).", "relaxation of the sheet on the film with PET-MAD and D3, 16 runs (169 atoms): 360 to 782 s each on 4 vCPUs (AMD EPYC).", "r²SCAN+rVV10 relaxation of the stack in our DFT code, 16 runs (169 atoms): 88 to 264 s each on 16 vCPUs (AMD EPYC, Intel Xeon)."]}